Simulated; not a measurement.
{"formula": "C10H12N4O5", "space_group": "P-1", "property": "spin–orbit splittings at the band edges", "method": {"name": "r²SCAN with spin–orbit coupling", "program": "dft", "known_error": "In our tests on 11 semiconductors with no atom heavier than tellurium, r²SCAN's split-off energies were typically 5% under the measured ones (in Carrier and Wei, arXiv:cond-mat/0403409), while its gaps are usually too narrow, and its spin splittings have had only one test against measurement (Sakano et al., arXiv:1205.3005)."}, "notes": ["The bands, and so the gap, were made self-consistent with spin–orbit coupling, with no atom moved.", "The crystal has an inversion, which with time reversal keeps every level twofold, so no band's spins are split.", "Coordinates of k are in the reciprocal axes of the conventional cell.", "The remaining notes are on the crystal's structure and ground state.", "In a crystal of molecules, the gap in r²SCAN+rVV10 was typically 35 to 45% narrower than by G₀W₀ in our tests."], "values": {"r²SCAN_gap_without_the_coupling_eV": 4.63, "r²SCAN_gap_with_the_coupling_eV": 4.63, "valence_top_at": "near k = (0.5, 0, −0.33)", "conduction_bottom_at": "zone-boundary point k = (0.5, 0.5, −0.5)", "valence_spin_splitting_meV": 0, "valence_spin_splitting_coefficient_α_eV_Å": 0, "conduction_spin_splitting_meV": 0, "conduction_spin_splitting_coefficient_α_eV_Å": 0}, "structure": {"cell": {"a": 7.131, "b": 8.728, "c": 9.603, "alpha": 113.54, "beta": 103.16, "gamma": 91.91}, "sites": [["C", "2i", 0.017, 0.2731, 0.424], ["C", "2i", 0.0163, 0.7838, 0.7351], ["C", "2i", 0.2021, 0.471, 0.8697], ["C", "2i", 0.2181, 0.9427, 0.6878], ["C", "2i", 0.246, 0.8697, 0.2054], ["C", "2i", 0.336, 0.2419, 0.7643], ["C", "2i", 0.3557, 0.5157, 0.8253], ["C", "2i", 0.3831, 0.0653, 0.7079], ["C", "2i", 0.4031, 0.1279, 0.2072], ["C", "2i", 0.4282, 0.9447, 0.1806], ["H", "2i", 0.0517, 0.2557, 0.1934], ["H", "2i", 0.1164, 0.3771, 0.5186], ["H", "2i", 0.0852, 0.2354, 0.8562], ["H", "2i", 0.1004, 0.5459, 0.9242], ["H", "2i", 0.135, 0.8171, 0.444], ["H", "2i", 0.2184, 0.9983, 0.9225], ["H", "2i", 0.3568, 0.4275, 0.3565], ["H", "2i", 0.3665, 0.6132, 0.4755], ["H", "2i", 0.4172, 0.6344, 0.8334], ["H", "2i", 0.409, 0.0302, 0.5918], ["H", "2i", 0.4309, 0.8755, 0.0584], ["H", "2i", 0.448, 0.6279, 0.2889], ["O", "2i", 0.0948, 0.8239, 0.0931], ["O", "2i", 0.2616, 0.8636, 0.3355], ["O", "2i", 0.3042, 0.5334, 0.3677], ["O", "2i", 0.3227, 0.1531, 0.0889], ["O", "2i", 0.4615, 0.2405, 0.3452], ["N", "2i", 0.1091, 0.8284, 0.5498], ["N", "2i", 0.1631, 0.9175, 0.8017], ["N", "2i", 0.193, 0.301, 0.8313], ["N", "2i", 0.4363, 0.3717, 0.7604]], "relaxed_in": "r²SCAN+rVV10", "starting_structure": "a measured one from the Crystallography Open Database"}, "ground_state": {"method": "r²SCAN+rVV10", "program": "dft", "energy_above_hull_meV_per_atom": 159, "magnetic_order": "none"}, "notes_on_the_results": {"notes": ["Without the coupling, neither edge is a threefold level that lies clear of the other bands, so no split-off energy is given.", "The remaining notes are on the crystal's structure and ground state.", "Its volume ends 5% smaller than in the measured structure from which it began. The calculation leaves out thermal and zero-point expansion."]}, "run_times": {"this_property": ["r²SCAN single point, 2 runs (62 atoms): 9 s (24 k-points) and 42 s (96 k-points) on 16 vCPUs.", "r²SCAN single point with band energies, 3 runs (62 atoms, 24 k-points): from 18 s (bands at 60 k-points) to 44 s (bands at 86 k-points) on 16 vCPUs, summing to 91 s.", "r²SCAN+SOC single point with band energies (62 atoms, 24 k-points, with a search for the band edges over many further k-points): 63 s on 16 vCPUs (Intel Xeon).", "Together these used 55 vCPU-minutes."]}}